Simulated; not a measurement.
{"formula": "IrP3", "space_group": "Im-3", "property": "phonon spectrum", "method": {"name": "harmonic phonons by finite displacements in r²SCAN", "program": "The DFT code for the forces and phonopy 4.13 for the interpolation, with our own scripts for the force constants and sums", "known_error": "In our tests of r²SCAN on insulators without moments, the highest optical frequency at Γ, without any longitudinal shift, was typically 1.3% from the measured one (91 crystals) and the entropy at 298 K 1.2% (62), with nine in ten within about 6 and 4%, but one soft polar mode was 30% too low."}, "notes": ["The force constants are from frozen waves at 3 distinct wavevectors, on a superlattice that is at least 13 Å across.", "The LO–TO splitting is from Born charges and ε∞ found by perturbation theory with r²SCAN.", "The sums over the modes are given whether or not the crystal survives to each temperature, and leave out anharmonicity and thermal expansion.", "An instability between the calculated wavevectors could be missed, as could a weak one to a uniform strain.", "The Debye temperature is that of a Debye spectrum with the same mean frequency, and can lie far from the usual one, which rests on the sound waves.", "The dispersion's lines are in the reciprocal axes of the conventional cell, and run from Γ up to the wave that doubles the primitive cell. A point with * is interpolated, which is least sure for the lowest branches, and can make a real mode imaginary. At ζ = 0 the longitudinal modes have their shift for that direction.", "The values leave out spin–orbit coupling."], "caution": "The crystal's structure or ground state is in some doubt; see the notes after the results.", "values": {"has_imaginary_modes": false, "highest_frequency_cm-1": 521, "optical_frequencies_at_gamma_cm-1": [145, 157, 157, 172, 172, 172, 177, 177, 177, 238, 238, 238, 246, 246, 246, 286, 286, 286, 333, 333, 333, 356, 356, 356, 364, 364, 396, 398, 398, 398, 409, 412, 412, 412, 436, 436, 463, 463, 463, 471, 488, 488, 496, 496, 496], "frequencies_at_zone_boundary_cm-1": {"N": [104, 110, 111, 122, 144, 151, 151, 162, 164, 165, 172, 178, 234, 238, 248, 253, 253, 271, 271, 275, 282, 332, 336, 341, 366, 371, 374, 377, 385, 387, 388, 397, 399, 402, 405, 408, 410, 424, 426, 428, 464, 479, 481, 482, 487, 489, 494, 499], "H": [108, 108, 108, 137, 137, 137, 171, 171, 171, 186, 186, 186, 224, 224, 224, 246, 246, 246, 285, 285, 285, 338, 338, 338, 381, 381, 384, 384, 384, 391, 391, 391, 405, 405, 405, 406, 416, 416, 416, 428, 428, 475, 482, 482, 482, 483, 483, 521]}, "dispersion_cm-1": {"(ζ, 0, 0)": {"ζ = 0": [0, 0, 0, 145, 157, 157, 172, 172, 172, 177, 177, 177, 238, 238, 238, 246, 246, 247, 286, 286, 311, 333, 333, 333, 356, 356, 363, 364, 364, 396, 398, 398, 398, 409, 412, 412, 412, 436, 436, 463, 463, 463, 471, 488, 488, 496, 496, 496], "ζ = 1/2*": [80, 81, 125, 129, 143, 149, 152, 161, 171, 173, 178, 180, 233, 235, 239, 248, 252, 265, 278, 281, 283, 332, 337, 339, 366, 369, 372, 377, 383, 389, 389, 397, 401, 404, 404, 408, 411, 422, 434, 443, 444, 478, 481, 482, 489, 491, 493, 501], "ζ = 1": [108, 108, 108, 137, 137, 137, 171, 171, 171, 186, 186, 186, 224, 224, 224, 246, 246, 246, 285, 285, 285, 338, 338, 338, 381, 381, 384, 384, 384, 391, 391, 391, 405, 405, 405, 406, 416, 416, 416, 428, 428, 475, 482, 482, 482, 483, 483, 521]}, "(ζ, ζ, 0)": {"ζ = 0": [0, 0, 0, 145, 157, 157, 172, 172, 172, 177, 177, 177, 238, 238, 238, 246, 246, 247, 286, 286, 311, 333, 333, 333, 356, 356, 363, 364, 364, 396, 398, 398, 398, 409, 412, 412, 412, 436, 436, 463, 463, 463, 471, 488, 488, 496, 496, 496], "ζ = 1/4*": [59, 61, 96, 135, 152, 154, 159, 166, 170, 172, 175, 177, 238, 239, 245, 249, 250, 252, 280, 281, 296, 333, 334, 338, 355, 362, 367, 374, 378, 390, 392, 398, 401, 406, 408, 409, 416, 421, 431, 451, 466, 476, 478, 484, 484, 493, 495, 496], "ζ = 1/2": [104, 110, 111, 122, 144, 151, 151, 162, 164, 165, 172, 178, 234, 238, 248, 253, 253, 271, 271, 275, 282, 332, 336, 341, 366, 371, 374, 377, 385, 387, 388, 397, 399, 402, 405, 408, 410, 424, 426, 428, 464, 479, 481, 482, 487, 489, 494, 499]}, "(ζ, ζ, ζ)": {"ζ = 0": [0, 0, 0, 145, 157, 157, 172, 172, 172, 177, 177, 177, 238, 238, 238, 246, 246, 247, 286, 286, 311, 333, 333, 333, 356, 356, 363, 364, 364, 396, 398, 398, 398, 409, 412, 412, 412, 436, 436, 463, 463, 463, 471, 488, 488, 496, 496, 496], "ζ = 1/2*": [123, 123, 126, 126, 126, 148, 148, 148, 160, 172, 172, 172, 237, 237, 254, 254, 254, 271, 275, 275, 275, 334, 334, 334, 372, 372, 372, 384, 384, 384, 394, 394, 394, 397, 397, 418, 418, 418, 420, 451, 451, 451, 489, 489, 490, 490, 490, 501], "ζ = 1": [108, 108, 108, 137, 137, 137, 171, 171, 171, 186, 186, 186, 224, 224, 224, 246, 246, 246, 285, 285, 285, 338, 338, 338, 381, 381, 384, 384, 384, 391, 391, 391, 405, 405, 405, 406, 416, 416, 416, 428, 428, 475, 482, 482, 482, 483, 483, 521]}}, "density_of_states": {"bin_width_cm-1": 40, "percent_of_modes": [0, 1, 4, 9, 10, 5, 11, 3, 7, 17, 14, 5, 12, 0]}, "mean_frequency_cm-1": 318, "mean_frequency_by_element_cm-1": {"Ir": 169, "P": 368}, "debye_temperature_of_the_mean_frequency_K": 610, "widest_gap_cm-1": 38, "branch_groups": [{"branches": 12, "range_cm-1": [0, 186], "kinetic_energy_percent": {"Ir": 87, "P": 13}}, {"branches": 9, "range_cm-1": [224, 311], "kinetic_energy_percent": {"P": 90}}, {"branches": 3, "range_cm-1": [331, 341], "kinetic_energy_percent": {"P": 95}}, {"branches": 24, "range_cm-1": [354, 521], "kinetic_energy_percent": {"P": 98}}], "zero_point_energy_meV_per_atom": 59.2, "vibrational_free_energy_meV_per_atom": {"50 K": 59, "100 K": 58, "200 K": 50, "298 K": 34, "600 K": -53, "1000 K": -225}, "vibrational_entropy_J_per_K_mol_atoms": {"50 K": 0.7, "100 K": 3.8, "200 K": 12.0, "298 K": 19.3, "600 K": 34.9, "1000 K": 47.2}, "isochoric_heat_capacity_J_per_K_mol_atoms": {"50 K": 2.1, "100 K": 7.5, "200 K": 16.3, "298 K": 20.2, "600 K": 23.6, "1000 K": 24.4}, "isochoric_specific_heat_at_298_K_J_per_g_K": 0.284, "mean_on_site_force_constant_N_per_m": {"Ir": 377, "P": 264}, "rms_displacement_along_one_axis_at_298_K_Å": {"Ir": 0.046, "P": 0.056}, "rms_displacement_along_one_axis_at_0_K_Å": {"Ir": 0.024, "P": 0.041}}, "structure": {"cell": {"a": 8.043}, "sites": [["Ir", "8c", 0.25, 0.25, 0.25], ["P", "24g", 0, 0.1392, 0.3542]], "relaxed_in": "r²SCAN", "starting_structure": "a calculated one from the Materials Project"}, "ground_state": {"method": "r²SCAN", "program": "dft", "energy_above_hull_meV_per_atom": 0, "magnetic_order": "none"}, "notes_on_the_results": {"notes": ["The optical frequencies at Γ are without the shift of the longitudinal modes, which takes none above the highest.", "The zone's boundary is listed only where a wave doubles the cell. The softest mode there has 77% of its kinetic energy on Ir and 23% on P, and moves the atoms mostly across the wavevector. Ir moves furthest.", "The remaining notes are on the crystal's structure and ground state.", "In r²SCAN, a gap as narrow as this crystal's is often half the real one, or less."]}, "run_times": {"this_property": ["r²SCAN single point (16 atoms, 6×6×6 k-mesh): 12 s on 4 vCPUs (AMD EPYC).", "r²SCAN single point, 23 runs: from 18 s (16 atoms, 6×6×6 k-mesh) to 54 s (32 atoms, 108 k-points) on 16 vCPUs (AMD EPYC), summing to 16 min.", "r²SCAN DFPT permittivity and Born charges with their ground state (16 atoms, 6×6×6 k-mesh, further k-points of its own for the field's response): 26 s on 16 vCPUs (AMD EPYC).", "phonopy, phonon spectrum and thermal properties from given force constants (16 atoms): 3 s on 4 vCPUs (AMD EPYC).", "phonopy, phonon density of states from given force constants (16 atoms): 2 s on 4 vCPUs (AMD EPYC).", "phonopy, phonon dispersion from given force constants (16 atoms): 2 s on 4 vCPUs (AMD EPYC).", "Together these used 4.3 vCPU-hours."]}}